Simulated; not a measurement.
{"formula": "Cu3Sn4O12", "space_group": "Im-3", "property": "magnetic ground state among collinear orders", "method": {"name": "r²SCAN", "program": "dft", "known_error": "On oxides and halides that come out as metals without a U in our tests, it told rightly whether a magnet has a net moment or is an antiferromagnet in 25 of 44, and gave moments to 32 of 38 that have no magnetic order. Its competing phases and elements may have used one too. Put on one zero, their energies agreed within 0.13 meV per atom in nine of ten, but about one magnetic run in fifty ended in another state."}, "notes": ["The moments are spins alone, and a site's is that within a sphere whose radius is about 0.4 of its atom's shortest bond.", "The values with spin–orbit coupling rest on a further run, with no atom moved and the spins started along c. All the others leave it out.", "The polarisation is averaged over about 0.1 eV.", "Without a U, r²SCAN can turn an insulating oxide or halide with moments into a metal.", "r²SCAN can give a metal moments that are too large, or that the real one lacks, and can choose the wrong order."], "caution": "Some of these results are doubtful; see the notes after them.", "structure": {"cell": {"a": 7.586}, "sites": [["Cu", "6b", 0, 0.5, 0.5], ["Sn", "8c", 0.25, 0.25, 0.25], ["O", "24g", 0, 0.1726, 0.3235]], "relaxed_in": "r²SCAN", "starting_structure": "a calculated one from the Materials Project"}, "values": {"magnetic_order": "ferromagnetic", "kind_of_order_is_decided_in_this_method": false, "net_moment_μB_per_formula_unit": 1.0, "magnetisation_T": 0.053, "site_moments_μB": {"Cu": 0.24}, "spin_polarisation_at_fermi_level_percent": 100, "whole_band_gap_of_the_insulating_spin_eV": 1.66, "with_spin_orbit": {"sizes_of_spin_moments_μB": {"Cu": 0.24}, "net_spin_moment_μB_per_formula_unit": 1.0}, "without_it_on_the_same_k_points": {"sizes_of_spin_moments_μB": {"Cu": 0.24}, "net_spin_moment_μB_per_formula_unit": 1.0}, "list_of_orders": [{"order": "parallel spins", "energy_meV_per_magnetic_atom": 0}, {"order": "spins opposed in 2/3 of the Cu–Cu pairs at 3.79 Å", "energy_meV_per_magnetic_atom": 0.4}, {"order": "spins opposed in 1/3 of the Cu–Cu pairs at 3.79 Å", "energy_meV_per_magnetic_atom": 2.5}, {"order": "spins opposed in all of the Cu–Cu pairs at 3.79 Å", "energy_meV_per_magnetic_atom": 2.6}]}, "ground_state": {"method": "r²SCAN", "program": "dft", "energy_above_hull_meV_per_atom": 69}, "notes_on_the_results": {"notes": ["By their coarse meshes of k-points, the list's energies can be several meV off.", "The magnetic order is undecided, since the lowest states are too close to rank with confidence. One of them has a net moment of 0.3 μB per formula unit, and the values are for another.", "This is the lowest state found from five collinear starts. The list's distances and energies, per Cu, are from rougher runs with fewer k-points, on the structure relaxed from parallel spins. With the full k-points, and relaxed only where that promised a gain, the best other state lies 0.5 meV per Cu higher. The list leaves out the state without moments, which lies at +48.", "It is a half-metal, with its gap in the minority spin."]}}